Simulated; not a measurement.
{"formula": "In3CrO6", "space_group": "R-3", "property": "electronic permittivity and Born charges", "method": {"name": "HSE06 perturbation theory, with the ions held, on the structure from r²SCAN+U (U = 1 eV on Cr), in its magnetic order", "program": "dft", "known_error": "In our tests of HSE06 on 15 magnetic insulators, beside four in which it gave no value or didn't finish, the electronic permittivity was typically 6% from the measured one, and no crystal's mean error was much over 10%, except in two compounds of Eu, whose values were 20 and 51% too high."}, "notes": ["The indices and the reflectance, at normal incidence, hold well below the gap and above the vibrations, and the polarisability is by Clausius and Mossotti's relation. A single permittivity is a mean over directions, and the single index and the reflectance follow from the mean electronic permittivity. The principal indices are listed lowest first, and the birefringence is their spread.", "Tensors have x along a and y in the plane of a and b, and a Born tensor is that of the atom at its site's listed position, with a row for each direction of the field. An element's sites are numbered in the structure's order.", "The structure's stability wasn't tested in HSE06.", "The remaining notes are on the crystal's structure and ground state.", "In our tests on oxides, the gap in r²SCAN with a U missed measured ones by 0.5 eV on average, and was about as often too wide as too narrow.", "r²SCAN+U can choose the wrong magnetic order, or give one to a crystal that really has none."], "caution": "The crystal's structure or ground state is in some doubt; see the notes after the results.", "structure": {"cell": {"a": 8.954, "c": 10.575}, "sites": [["In", "18f", 0.0421, 0.2667, 0.2069], ["Cr", "3a", 0, 0, 0], ["Cr", "3b", 0, 0, 0.5], ["O", "18f", 0.0245, 0.2046, 0.4031], ["O", "18f", 0.0269, 0.185, 0.8823]], "relaxed_in": "r²SCAN+U (U = 1 eV on Cr)", "starting_structure": "a calculated one from the Alexandria database"}, "values": {"electronic_permittivity": 4.22, "refractive_index": 2.05, "principal_refractive_indices": [2.032, 2.064, 2.064], "birefringence": 0.032, "reflectance_below_the_gap": 0.119, "electronic_polarisability_Å3_per_formula_unit": 15.1, "electronic_permittivity_tensor": [[4.26, 0, 0], [0, 4.26, 0], [0, 0, 4.13]], "born_charges_e": [{"site": "In", "mean": 3.36, "tensor": [[3.45, 0.01, 0.05], [0.05, 3.41, 0.04], [-0.04, -0.04, 3.24]]}, {"site": "Cr1", "mean": 3.15, "tensor": [[2.88, -0.04, 0], [0.04, 2.88, 0], [0, 0, 3.67]]}, {"site": "Cr2", "mean": 3.14, "tensor": [[3.54, 0.14, 0], [-0.14, 3.54, 0], [0, 0, 2.34]]}, {"site": "O1", "mean": -2.2, "tensor": [[-1.91, 0.12, -0.09], [0.11, -2.3, 0.42], [-0.03, 0.42, -2.4]]}, {"site": "O2", "mean": -2.21, "tensor": [[-2.24, 0.17, -0.23], [0.17, -2.55, 0.49], [-0.19, 0.44, -1.84]]}]}, "ground_state": {"method": "r²SCAN+U", "program": "dft", "energy_above_hull_meV_per_atom": 13, "magnetic_order": "ferrimagnetic", "kind_of_order_is_decided_in_this_method": false}, "notes_on_the_results": {"notes": ["The remaining notes are on the crystal's structure and ground state.", "The magnetic order is undecided, since the lowest states are too close to rank with confidence. Its opposed Cr moments are equal, as in an antiferromagnet, and it counts as ferrimagnetic only because no symmetry relates their sites."]}, "run_times": {"this_property": ["HSE06 single point (20 atoms, 3×3×3 k-mesh, spin-polarised): 26 s on 16 vCPUs (AMD EPYC).", "HSE06 DFPT permittivity and Born charges with their ground state (20 atoms, 3×3×3 k-mesh, further k-points of its own for the field's response, spin-polarised): 3.5 min on 32 vCPUs (AMD EPYC).", "Together these used 2.0 vCPU-hours."]}}